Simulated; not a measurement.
{"film": "amorphous In–Ga–Zn oxide (In:Ga:Zn = 1:1:2)", "defect": "an oxygen vacancy", "method": "Plane-wave PAW DFT in VASP 6.6.1, with the potentials In_d, Ga_d_GW, Zn, O and H, at 450 eV, in a periodic amorphous cell of about 72 metal atoms, made self-consistent at the one k-point (¼, ¼, ¼). Each run begins with a rough one in PBEsol, which in a charged cell gives a BRMIX warning, as it starts from neutral atoms. Every run is a single point at a structure that r²SCAN relaxed in our DFT code, in a cell that a learned potential had quenched. A defect's structure is a minimum from a search about one site. It needn't be the lowest there, nor its charge the stable one. The cell has one defect for about 100 O, and a uniform background cancels any charge. Its O are matched to the perfect film's by the least movement, which also names any vacant site, and a distance from the defect is from the nearest of that site and its H. r²SCAN and LAK are meta-GGAs, and HSE06 is a screened hybrid. A quadrupole coupling, as NMR sees it, is C_Q = eQV_zz/h, where V_zz is the largest principal value in size of the electric field gradient at the nucleus, with the atoms at rest and no spin. η is that tensor's asymmetry, from 0 to 1, and near 1 the sign of C_Q means little. Q is 2.85783 for ²H, −25.58 for ¹⁷O, 772 for ¹¹⁵In, 107 for ⁷¹Ga and 122 for ⁶⁷Zn, in mb (Pyykkö, Mol. Phys. 116, 1328, 2018), the last good to 8%. The cores are frozen, so their polarisation is left out. The atoms described are any H, any hydroxyl's O, the nearest metal to any H on metal and, where electrons are trapped, the nearby metal or pair of metals whose spheres gain most s electrons in r²SCAN. Beside an H, those must also match the metals that hold the electrons in our DFT code. If that leaves no O or no metal, the most changed one is added, which is that within 4 Å whose 1s level the defect moves most, up or down. In, Ga and Zn count as bonded to O within 2.65, 2.35 and 2.5 Å, and to H within 2.45, 2.2 and 2.25, and H to O within 1.3.", "film's_making": "The film is modelled by 8 cubic, periodic and stoichiometric cells of 162 atoms, with no surface and no hydrogen of their own. A learned potential cooled each from a melt, at 30 K/ps from 1,900 to 700 K, at no pressure. Most compositions were cooled more slowly, but those like this one then tend to crystallise. r²SCAN relaxed the cells to zero pressure, though a cube keeps a shear stress of about 1 GPa, and aged them: it put a vacancy (neutral, and +2) or a proton at each O, or a hydride beside each metal atom, relaxed, undid that and relaxed again, and kept any form that was over 0.04 eV lower with no O–O or metal–metal bond. A wider search can still find lower ones. A sputtered or ALD film isn't made so, and its structure may differ.", "known_errors": "Against PySCF's r²SCAN with all electrons in 11 small molecules, the gradients at In, Ga and Zn were on average 10 to 12% too small with the usual potentials, and 2 to 4% with semicore ones, which free the next s and p shells. With either they were about 4% too small at O, and 3% too large at H. In four cells of amorphous InGaZnO₄, semicore potentials raised In's by 10%, Ga's by 9% and Zn's by 4%. No value here is corrected for that. In five defects' cells with the usual potentials, a cutoff of 600 eV or four k-points moved an element's in r²SCAN by under 1% on average. No larger cell was tried, and no second code has repeated a film.", "lab_check": "Against seven measured couplings of Zn, Ga and O in crystalline oxides and hydroxides, r²SCAN's median miss was 20%, which misses our bar of 15%, LAK's 20% and HSE06's 18%. r²SCAN's were 20 to 26% too small at three Ga, 43% at the one Zn, and up to 17% too large at three O. With semicore potentials, which we tried afterwards, its median miss was 18%. We found none at In or H, or in a film.", "series": "Quadrupole couplings: oxygen vacancies in amorphous In–Ga–Zn oxide (In:Ga:Zn = 1:1:2)", "cell": {"name": "cell 3, site 120", "atoms_with_no_defect": "In18 Ga18 Zn36 O90", "side_Å": 12.61, "film's_density_g/cm³": 5.67}, "charge": "0", "metals_about_the_vacant_site_in_the_perfect_film": "In2Zn2", "atoms_within_4_Å_of_the_defect_or_described_below,_by_their_numbers_in_this_cell,_xyz_in_Å": "the vacant site: 0.00 0.00 0.00; Zn 44: -0.90 1.31 -0.48; In 10: 0.45 -0.26 2.09; O 76: -0.80 1.36 1.53; In 5: -1.89 -0.66 -1.70; O 93: 2.53 0.57 -1.22; O 92: 0.48 2.78 -0.77; O 108: 2.37 -0.95 1.59; Zn 52: 1.28 0.23 -2.73; O 83: 1.89 1.87 1.48; Ga 19: 2.17 2.12 -0.32; O 126: -1.43 -2.66 -0.49; O 124: -1.15 -1.76 2.29; O 100: 0.06 -1.29 -2.91; Zn 71: 3.10 -1.06 -0.23; Zn 43: 0.06 -2.87 -1.60; O 123: 2.01 -2.45 -1.22; Zn 38: 0.16 3.12 1.38; O 73: -2.67 2.04 -0.89; O 142: -3.46 -0.53 0.58; Ga 22: -2.85 -1.05 2.19; O 97: 0.60 1.86 -3.41", "about_this_form": ["In r²SCAN this form's highest filled level lies 0.3 to 0.7 eV under the conduction edge. ", "The perfect film here is a lower form of the cell, to which the search for this defect led."], "nuclei": [{"nucleus": "¹⁷O of atom 73", "is": "the most changed O within 4 Å", "neighbours_(and_how_many_O_each_metal_has)": "Ga at 1.82 Å (4 O), Zn at 1.92 Å (4 O), Zn at 1.95 Å (3 O)", "from_the_defect_Å": 3.47, "in_the_perfect_film": "Ga at 1.91 Å (4 O), Zn at 1.98 Å (4 O), Zn at 2.11 Å (4 O), In at 2.45 Å (6 O), Zn at 2.45 Å (4 O)", "moved_from_there_Å": 0.56, "in_the_perfect_film_in_r²SCAN": {"C_Q_MHz": 1.94, "η": 0.32}, "C_Q_MHz": {"r²SCAN": 3.79, "LAK": 3.49, "HSE06": 3.94}, "η": {"r²SCAN": 0.68, "LAK": 0.75, "HSE06": 0.76}}, {"nucleus": "¹¹⁵In of atom 5", "is": "a metal with a share of the trapped electrons", "neighbours": "O at 2.08, 2.31, 2.38 and 2.38 Å; nearest metal Zn at 2.53 Å", "from_the_defect_Å": 2.63, "in_the_perfect_film": "O at 2.11, 2.13, 2.22, 2.23, 2.24 and 2.45 Å; nearest metal Zn at 2.86 Å", "moved_from_there_Å": 0.58, "s_electrons_gained_in_r²SCAN": 0.2, "in_the_perfect_film_in_r²SCAN": {"C_Q_MHz": -241, "η": 0.95}, "C_Q_MHz": {"r²SCAN": -429, "LAK": -438, "HSE06": -458}, "η": {"r²SCAN": 0.26, "LAK": 0.24, "HSE06": 0.25}}, {"nucleus": "⁶⁷Zn of atom 44", "is": "a metal with a share of the trapped electrons", "neighbours": "O at 1.95, 2.01 and 2.03 Å; nearest metal In at 2.53 Å", "from_the_defect_Å": 1.66, "in_the_perfect_film": "O at 1.92, 1.93, 1.98 and 2.07 Å; nearest metal Ga at 2.91 Å", "moved_from_there_Å": 0.88, "s_electrons_gained_in_r²SCAN": 0.07, "in_the_perfect_film_in_r²SCAN": {"C_Q_MHz": 20.5, "η": 0.67}, "C_Q_MHz": {"r²SCAN": 9.4, "LAK": 9.9, "HSE06": 10.7}, "η": {"r²SCAN": 0.91, "LAK": 0.87, "HSE06": 0.79}}], "other_atoms_within_4_Å": {"columns": "the atom (and its neighbours), its distance from the defect in Å, C_Q in MHz in the perfect film in r²SCAN, the same here in r²SCAN, LAK and HSE06, and η here in r²SCAN", "rows": ["In 10 (5 O) 2.16 -214 -177 -176 -190 0.27", "O 76 (InZn3) 2.19 -1.59 -3.04 -2.89 -3.21 0.99", "O 93 (GaZn3) 2.86 -2.17 2.42 2.26 2.51 0.76", "O 92 (Ga2Zn2, was Ga2Zn) 2.92 4.76 3.08 2.98 3.23 0.27", "O 108 (InGaZn) 3.01 6.24 7.00 6.68 7.17 0.41", "Zn 52 (4 O) 3.02 19.6 24.1 24.5 24.4 0.26", "O 83 (InGa2Zn, was Ga2Zn) 3.04 3.65 3.52 3.36 3.66 0.58", "Ga 19 (4 O) 3.05 -5.8 11.8 11.9 12.2 0.57", "O 126 (InGaZn2) 3.06 3.01 3.80 3.58 3.95 0.79", "O 124 (InGaZn) 3.11 3.47 3.89 3.74 4.00 0.83", "O 100 (In2Zn3, was In2Zn2) 3.19 -2.05 1.88 1.86 2.04 0.41", "Zn 71 (4 O) 3.28 19.8 -14.0 -14.3 -14.6 0.87", "Zn 43 (4 O) 3.29 25.2 -24.0 -24.2 -25.0 0.89", "O 123 (GaZn3) 3.40 2.71 3.65 3.45 3.80 0.22", "Zn 38 (5 O) 3.41 -17.3 29.5 30.2 29.9 0.78", "O 142 (Ga2, was InGa2) 3.54 4.39 -4.36 -4.13 -4.59 0.63", "Ga 22 (4 O) 3.74 15.9 21.6 21.7 22.5 0.69", "O 97 (GaZn3) 3.93 -1.80 -1.92 -1.79 -1.98 0.67"]}, "run_times": ["r²SCAN ground state, with core levels and field gradients, in VASP, 2 runs (161 to 162 atoms): 475 to 715 s each on 16 vCPUs (AMD EPYC, Intel Xeon).", "LAK ground state, with core levels and field gradients, in VASP (161 atoms): 524 s on 16 vCPUs (Intel Xeon).", "HSE06 ground state, with core levels and field gradients, in VASP (161 atoms): 2,456 s on 16 vCPUs (Intel Xeon)."]}